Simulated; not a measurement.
{"formula": "Mg2Rh6N", "space_group": "Fm-3m", "property": "electric field gradients and quadrupole couplings", "method": {"name": "r²SCAN", "program": "dft", "known_error": "In our tests on 74 crystals, 83 quadrupole couplings of various elements lay typically 10% from the measured ones, and within 25% four times in five, though small ones can be far off."}, "notes": ["The gradients are for atoms at rest. Vzz is the tensor's principal value of largest size."], "caution": "Some of these results are doubtful; see the notes after them.", "structure": {"cell": {"a": 7.855}, "sites": [["Mg", "8c", 0.25, 0.25, 0.25], ["Rh", "24e", 0.2568, 0, 0], ["N", "4a", 0, 0, 0]], "relaxed_in": "r²SCAN", "starting_structure": "a calculated one from the Alexandria database"}, "values": {"sites": {"Mg": {"Vzz_1e21_V_per_m2": 0.0}, "Rh": {"Vzz_1e21_V_per_m2": 1.05, "asymmetry": 0.0, "Vzz_axis": "along ⟨100⟩ (towards a neighbouring N)"}, "N": {"Vzz_1e21_V_per_m2": 0.0}}}, "ground_state": {"method": "r²SCAN", "program": "dft", "energy_above_hull_meV_per_atom": 56, "magnetic_order": "none"}, "notes_on_the_results": {"notes": ["At Rh, a coarser mesh of k-points changes the gradient by 7%.", "Among the atoms of Rh, Vzz lies along 3 different directions.", "By Löwdin's projections, Rh's d orbitals hold 8.34 electrons, and dxy + dx²−y² − (dxz + dyz)/2 − dz² is +0.47, with z along the axis of Vzz. These counts move charge from anions to cations, so they compare only between sites with like neighbours, and to about 0.03 electron. A positive imbalance makes Vzz more positive, but uneven p orbitals, which aren't counted, often outweigh it."]}, "run_times": {"this_property": ["r²SCAN single point with electric field gradients, 2 runs (9 atoms): 15 s (12×12×12 k-mesh) and 22 s (15×15×15 k-mesh) on 4 vCPUs (AMD EPYC).", "r²SCAN single point (9 atoms, 9×9×9 k-mesh): 10 s on 4 vCPUs (AMD EPYC).", "Together these used 3.1 vCPU-minutes."]}}